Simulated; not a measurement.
{"formula": "VNi2P2", "space_group": "P-3m1", "property": "magnetocrystalline anisotropy and orbital moments", "method": {"name": "r²SCAN with spin–orbit coupling, in the projected form, by second variation, summed by tetrahedra", "program": "dft", "known_error": "On 20 ferromagnetic metals in our tests, given their measured structures and orders, it had the measured easy direction for 16 and the anisotropy constant within a factor of two for 10, but another order can reverse its sign. r²SCAN has no unique form for spins that can tilt. On 60 random magnets with small cells, in the DFT code but with smearing, older PAW data and coarser k-meshes, the spin–orbit part in its multicollinear form, which we trust less, differed from the projected form's by a median of 21%, and had the other sign for 6. In the projected form, second variation came within 10% of self-consistent runs for 56 of the 58 of those that had both."}, "notes": ["The anisotropy is for 0 K, and includes the dipolar energy. We haven't tested the orbital moments against measurements.", "The remaining notes are on the crystal's structure and ground state.", "r²SCAN can give a metal moments that are too large, or that the real one lacks, and can choose the wrong order."], "caution": "The crystal's structure or ground state is in some doubt; see the notes after the results.", "values": {"anisotropy_constant_MJ_per_m3": 0.089, "anisotropy_energy_meV_per_magnetic_atom": 0.036, "easy_axis": "[−0.23 −0.46 1]", "hard_axis": "[0.50 1 0.15]", "direction_is_clear_of_the_k_point_error": true, "orbital_moments_μB": {"spins along [−0.23 −0.46 1]": {"V": -0.012, "Ni": 0.003}, "spins along a": {"V": -0.012, "Ni": -0.002}}}, "structure": {"cell": {"a": 3.638, "c": 5.583}, "sites": [["V", "1a", 0, 0, 0], ["Ni", "2d", "1/3", "2/3", 0.3487], ["P", "2d", "1/3", "2/3", 0.7506]], "relaxed_in": "r²SCAN", "starting_structure": "a calculated one from the Alexandria database"}, "ground_state": {"method": "r²SCAN", "program": "dft", "energy_above_hull_meV_per_atom": 68, "magnetic_order": "antiferromagnetic"}, "notes_on_the_results": {"notes": ["In the calculated order, spins are opposed in 2/3 of the V–V pairs at 3.64 Å. The real crystal's pattern can be another.", "Spin–orbit coupling is added to the collinear state by second variation. In r²SCAN the spin moments within atomic spheres are V ±1.19 μB.", "The easiest direction is [−0.23 −0.46 1]. Spins along a cost 0.0355 meV per magnetic atom more, and along [0.50 1 0.15], the hardest, 0.0589. The barrier between the first two is K = 0.089 MJ/m³, to within about 0.024 from the k-points and how they are summed. The order has less symmetry than the crystal, and this is for the domain whose spins are reversed by the shortest step along [110] and kept by that along a.", "In meV per magnetic atom, the energy along a less that along [−0.23 −0.46 1] is made of +0.0289 from spin–orbit coupling in second variation with smearing, +0.0083 from removing the smearing and −0.0017 from the dipolar fields between the atoms (without a sample's shape). Half the change in each element's spin–orbit energy is V −0.0054, Ni +0.0372, P −0.0048. That splits what two elements cause together equally between them, and would add up to the first part if second order were exact.", "Orbital moments are means over a site's atoms, projected on orthogonalised (Löwdin) atomic orbitals, in second variation, and positive where parallel to the atom's spin.", "The dipolar part is summed over the spin density of the run without spin–orbit coupling. It leaves out each atom's field on itself, taking an atom to be all the points that lie nearest to it. With touching spheres as the atoms, it would be −0.0009 meV per magnetic atom, in place of −0.0017.", "In its projected form, r²SCAN sees the spin density only along the direction that is being tested, so a tilt of the spins away from that direction has no exchange field.", "The finest k-mesh has 2,880 points. The directions' energies are summed on it by tetrahedra, which have no smearing but converge more slowly with the k-mesh. The density, the spin and orbital moments and the elements' shares have a Gaussian smearing of 0.1 eV. The PAW data and the cutoff, of 528 eV, are the defaults of the DFT code.", "The remaining notes are on the crystal's structure and ground state.", "A non-collinear magnetic order, of which none was calculated, is likely to be lower.", "In its magnetic order, a distortion strains the crystal by up to 0.7%, which is averaged out in the structure that is given."]}, "run_times": {"this_property": ["r²SCAN single point (10 atoms, 360 k-points, spin-polarised): 28 s on 8 vCPUs (Intel Xeon).", "NumPy and SciPy, dipolar sum over the spin density: 6 s on 8 vCPUs (Intel Xeon).", "r²SCAN single point with force-theorem magnetic anisotropy, continued from the converged state (10 atoms, 360 k-points, 2,880-point k-mesh for the non-self-consistent bands, spin-polarised): 11 min on 8 vCPUs (Intel Xeon).", "Together these used 91 vCPU-minutes."]}}